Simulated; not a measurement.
{"formula": "BaAgInTe3", "space_group": "P2_1/m", "property": "band gap", "method": {"name": "HSE06, without phonons or spin–orbit coupling, but for the values that name the coupling", "program": "dft", "known_error": "In our tests on 80 compounds of Cu or Ag, HSE06 missed the measured gap by 0.35 eV on average, and was usually too narrow."}, "notes": ["The change that spin–orbit coupling makes to the gap is from HSE06 made self-consistent with it."], "values": {"band_gap_eV": 1.02, "gap_type": "direct", "valence_top_at": "Γ", "conduction_bottom_at": "Γ", "least_direct_gap_eV": 1.02, "band_gap_with_spin_orbit_eV": 0.86, "least_direct_gap_with_spin_orbit_eV": 0.86}, "structure": {"cell": {"a": 8.819, "b": 4.626, "c": 10.461, "beta": 98.12}, "sites": [["Ag", "2e", 0.086, 0.25, 0.4691], ["Ba", "2e", 0.3681, 0.25, 0.2303], ["In", "2e", 0.2154, 0.25, 0.805], ["Te", "2e", 0.3929, 0.25, 0.6085], ["Te", "2e", 0.697, 0.25, 0.0396], ["Te", "2e", 0.9113, 0.25, 0.6885]], "relaxed_in": "r²SCAN+rVV10", "starting_structure": "a calculated one from the Alexandria database"}, "ground_state": {"method": "r²SCAN+rVV10", "program": "dft", "energy_above_hull_meV_per_atom": 56, "band_gap_eV": 0.66, "band_gap_with_spin_orbit_eV": 0.55, "magnetic_order": "none"}, "run_times": {"this_property": ["HSE06 single point with band energies (12 atoms, 48 k-points, bands at 2 k-points): 26 s on 32 vCPUs (AMD EPYC).", "HSE06 single point (12 atoms, 48 k-points): 21 s on 32 vCPUs (AMD EPYC).", "HSE06 single point (12 atoms, 12 k-points): 12 s on 16 vCPUs (AMD EPYC).", "HSE06+SOC single point (12 atoms, 12 k-points): 82 s on 16 vCPUs (AMD EPYC).", "Together these used 50 vCPU-minutes."]}}